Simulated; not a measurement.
{"series": "Responses to fields and strains: HfO2 with n Zr on cation sites, in a cell of 32 formula units, with the dopants filling adjacent cation planes in turn, normal to the polar phase's c axis, stress-free", "what_changes": "the number n", "about": "These values are gathered from the members' own records, and the series may have further members that aren't given here. A pair of members is compared in the methods that have both. The methods disagree on it if two put it in opposite orders, each by more than any stated margin, and it's otherwise too close to tell if one is within that margin. Signs are counted likewise. A percentage is null where the mean size is within the margin. Agreement between methods doesn't show that they're right.", "quantities": [{"quantity": "the polar phase's mean static permittivity", "methods_and_checks": ["DFT, for one domain at 0 K, from structures that the learned potential PET-MAD proposed. Each functional has its own relaxations. Against measurements, the static permittivity of stress-free cells in r²SCAN+rVV10 had errors of −31 to +145% (8 values) in HfO2 and its alloys and −11 to +27% (6 values) in ZrO2 and its alloys."], "members": [{"member": "n = 0 (Hf32O64)", "r²SCAN+rVV10": 20.9, "r²SCAN": 21.6, "PBEsol": 22.3, "LDA": 21.1, "HSE06": 20.8}, {"member": "n = 8 (Hf24Zr8O64)", "r²SCAN+rVV10": 21.9, "r²SCAN": 22.6, "PBEsol": 23.2, "LDA": 21.9, "HSE06": 21.7}, {"member": "n = 16 (Hf16Zr16O64)", "r²SCAN+rVV10": 22.9, "r²SCAN": 23.6, "PBEsol": 24.2, "LDA": 22.7, "HSE06": 22.6}, {"member": "n = 24 (Zr24Hf8O64)", "r²SCAN+rVV10": 23.9, "r²SCAN": 24.7, "PBEsol": 25.3, "LDA": 23.6, "HSE06": 23.7}], "agreement": {"margin": 0.2, "all methods": {"on_each_member's_sign": {"agree": 4, "disagree": 0}, "on_each_pair's_order": {"agree": 6, "disagree": 0}}, "r²SCAN against r²SCAN+rVV10": {"on_each_member's_sign": {"agree": 4, "disagree": 0}, "on_each_pair's_order": {"agree": 6, "disagree": 0}, "mean_difference": 0.725, "mean_absolute_difference_as_percent_of_the_mean_size": 3.2, "mean_absolute_difference_in_changes_between_members_as_percent_of_their_mean_size": 3.0}, "PBEsol against r²SCAN+rVV10": {"on_each_member's_sign": {"agree": 4, "disagree": 0}, "on_each_pair's_order": {"agree": 6, "disagree": 0}, "mean_difference": 1.35, "mean_absolute_difference_as_percent_of_the_mean_size": 6.0, "mean_absolute_difference_in_changes_between_members_as_percent_of_their_mean_size": 4.0}, "LDA against r²SCAN+rVV10": {"on_each_member's_sign": {"agree": 4, "disagree": 0}, "on_each_pair's_order": {"agree": 6, "disagree": 0}, "mean_difference": -0.075, "mean_absolute_difference_as_percent_of_the_mean_size": 0.8, "mean_absolute_difference_in_changes_between_members_as_percent_of_their_mean_size": 17.0}, "HSE06 against r²SCAN+rVV10": {"on_each_member's_sign": {"agree": 4, "disagree": 0}, "on_each_pair's_order": {"agree": 6, "disagree": 0}, "mean_difference": -0.2, "mean_absolute_difference_as_percent_of_the_mean_size": 0.9, "mean_absolute_difference_in_changes_between_members_as_percent_of_their_mean_size": 6.0}}}, {"quantity": "the polar phase's e33, in C/m²", "methods_and_checks": ["DFT, for one domain at 0 K, from structures that the learned potential PET-MAD proposed. Each functional has its own relaxations. Signs are for an axis along the polarisation, as counted from the fluorite structure. This quantity wasn't checked against measurements in HfO2 or ZrO2."], "members": [{"member": "n = 0 (Hf32O64)", "r²SCAN+rVV10": -1.4, "r²SCAN": -1.27, "PBEsol": -1.34, "LDA": -1.47, "HSE06": -1.3}, {"member": "n = 8 (Hf24Zr8O64)", "r²SCAN+rVV10": -1.45, "r²SCAN": -1.32, "PBEsol": -1.38, "LDA": -1.53, "HSE06": -1.32}, {"member": "n = 16 (Hf16Zr16O64)", "r²SCAN+rVV10": -1.51, "r²SCAN": -1.37, "PBEsol": -1.44, "LDA": -1.6, "HSE06": -1.35}, {"member": "n = 24 (Zr24Hf8O64)", "r²SCAN+rVV10": -1.58, "r²SCAN": -1.42, "PBEsol": -1.49, "LDA": -1.69, "HSE06": -1.38}], "agreement": {"margin": 0.015, "all methods": {"on_each_member's_sign": {"agree": 4, "disagree": 0}, "on_each_pair's_order": {"agree": 6, "disagree": 0}}, "r²SCAN against r²SCAN+rVV10": {"on_each_member's_sign": {"agree": 4, "disagree": 0}, "on_each_pair's_order": {"agree": 6, "disagree": 0}, "mean_difference": 0.14, "mean_absolute_difference_as_percent_of_the_mean_size": 9.4, "mean_absolute_difference_in_changes_between_members_as_percent_of_their_mean_size": 16.7}, "PBEsol against r²SCAN+rVV10": {"on_each_member's_sign": {"agree": 4, "disagree": 0}, "on_each_pair's_order": {"agree": 6, "disagree": 0}, "mean_difference": 0.0725, "mean_absolute_difference_as_percent_of_the_mean_size": 4.9, "mean_absolute_difference_in_changes_between_members_as_percent_of_their_mean_size": 15.0}, "LDA against r²SCAN+rVV10": {"on_each_member's_sign": {"agree": 4, "disagree": 0}, "on_each_pair's_order": {"agree": 6, "disagree": 0}, "mean_difference": -0.0875, "mean_absolute_difference_as_percent_of_the_mean_size": 5.9, "mean_absolute_difference_in_changes_between_members_as_percent_of_their_mean_size": 21.7}, "HSE06 against r²SCAN+rVV10": {"on_each_member's_sign": {"agree": 4, "disagree": 0}, "on_each_pair's_order": {"agree": 6, "disagree": 0}, "mean_difference": 0.147, "mean_absolute_difference_as_percent_of_the_mean_size": 9.9, "mean_absolute_difference_in_changes_between_members_as_percent_of_their_mean_size": 55.0}}}, {"quantity": "the polar phase's d33 with its plane clamped, in pm/V", "methods_and_checks": ["DFT, for one domain at 0 K, from structures that the learned potential PET-MAD proposed. Each functional has its own relaxations. Signs are for an axis along the polarisation, as counted from the fluorite structure. This quantity wasn't checked against measurements in HfO2 or ZrO2."], "members": [{"member": "n = 0 (Hf32O64)", "r²SCAN+rVV10": -3.42, "r²SCAN": -3.1, "PBEsol": -3.42, "LDA": -3.64, "HSE06": -3.11}, {"member": "n = 8 (Hf24Zr8O64)", "r²SCAN+rVV10": -3.63, "r²SCAN": -3.27, "PBEsol": -3.61, "LDA": -3.87, "HSE06": -3.21}, {"member": "n = 16 (Hf16Zr16O64)", "r²SCAN+rVV10": -3.86, "r²SCAN": -3.46, "PBEsol": -3.81, "LDA": -4.13, "HSE06": -3.31}, {"member": "n = 24 (Zr24Hf8O64)", "r²SCAN+rVV10": -4.13, "r²SCAN": -3.66, "PBEsol": -4.04, "LDA": -4.43, "HSE06": -3.43}], "agreement": {"margin": 0.05, "all methods": {"on_each_member's_sign": {"agree": 4, "disagree": 0}, "on_each_pair's_order": {"agree": 6, "disagree": 0}}, "r²SCAN against r²SCAN+rVV10": {"on_each_member's_sign": {"agree": 4, "disagree": 0}, "on_each_pair's_order": {"agree": 6, "disagree": 0}, "mean_difference": 0.387, "mean_absolute_difference_as_percent_of_the_mean_size": 10.3, "mean_absolute_difference_in_changes_between_members_as_percent_of_their_mean_size": 20.8}, "PBEsol against r²SCAN+rVV10": {"on_each_member's_sign": {"agree": 4, "disagree": 0}, "on_each_pair's_order": {"agree": 6, "disagree": 0}, "mean_difference": 0.04, "mean_absolute_difference_as_percent_of_the_mean_size": 1.1, "mean_absolute_difference_in_changes_between_members_as_percent_of_their_mean_size": 12.7}, "LDA against r²SCAN+rVV10": {"on_each_member's_sign": {"agree": 4, "disagree": 0}, "on_each_pair's_order": {"agree": 6, "disagree": 0}, "mean_difference": -0.258, "mean_absolute_difference_as_percent_of_the_mean_size": 6.8, "mean_absolute_difference_in_changes_between_members_as_percent_of_their_mean_size": 11.4}, "HSE06 against r²SCAN+rVV10": {"on_each_member's_sign": {"agree": 4, "disagree": 0}, "on_each_pair's_order": {"agree": 6, "disagree": 0}, "mean_difference": 0.495, "mean_absolute_difference_as_percent_of_the_mean_size": 13.2, "mean_absolute_difference_in_changes_between_members_as_percent_of_their_mean_size": 55.1}}}, {"quantity": "the tetragonal phase's mean static permittivity", "methods_and_checks": ["DFT, for one domain at 0 K, from structures that the learned potential PET-MAD proposed. Each functional has its own relaxations. Against measurements, the static permittivity of stress-free cells in r²SCAN+rVV10 had errors of −31 to +145% (8 values) in HfO2 and its alloys and −11 to +27% (6 values) in ZrO2 and its alloys."], "members": [{"member": "n = 0 (Hf32O64)", "r²SCAN+rVV10": 79.6, "r²SCAN": 122.1, "PBEsol": 85.4, "LDA": 56.2, "HSE06": 81.3}, {"member": "n = 8 (Hf24Zr8O64)", "r²SCAN+rVV10": 69.3, "r²SCAN": 95.4, "PBEsol": 73.1, "LDA": 51.0, "HSE06": 71.0}, {"member": "n = 16 (Hf16Zr16O64)", "r²SCAN+rVV10": 60.4, "r²SCAN": 77.5, "PBEsol": 63.8, "LDA": 46.6, "HSE06": 63.2}, {"member": "n = 24 (Zr24Hf8O64)", "r²SCAN+rVV10": 54.1, "r²SCAN": 65.8, "PBEsol": 57.0, "LDA": 43.1, "HSE06": 57.1}], "agreement": {"margin": 0.6, "all methods": {"on_each_member's_sign": {"agree": 4, "disagree": 0}, "on_each_pair's_order": {"agree": 6, "disagree": 0}}, "r²SCAN against r²SCAN+rVV10": {"on_each_member's_sign": {"agree": 4, "disagree": 0}, "on_each_pair's_order": {"agree": 6, "disagree": 0}, "mean_difference": 24.4, "mean_absolute_difference_as_percent_of_the_mean_size": 37.0, "mean_absolute_difference_in_changes_between_members_as_percent_of_their_mean_size": 118.7}, "PBEsol against r²SCAN+rVV10": {"on_each_member's_sign": {"agree": 4, "disagree": 0}, "on_each_pair's_order": {"agree": 6, "disagree": 0}, "mean_difference": 3.98, "mean_absolute_difference_as_percent_of_the_mean_size": 6.0, "mean_absolute_difference_in_changes_between_members_as_percent_of_their_mean_size": 10.7}, "LDA against r²SCAN+rVV10": {"on_each_member's_sign": {"agree": 4, "disagree": 0}, "on_each_pair's_order": {"agree": 6, "disagree": 0}, "mean_difference": -16.6, "mean_absolute_difference_as_percent_of_the_mean_size": 25.2, "mean_absolute_difference_in_changes_between_members_as_percent_of_their_mean_size": 48.8}, "HSE06 against r²SCAN+rVV10": {"on_each_member's_sign": {"agree": 4, "disagree": 0}, "on_each_pair's_order": {"agree": 6, "disagree": 0}, "mean_difference": 2.3, "mean_absolute_difference_as_percent_of_the_mean_size": 3.5, "mean_absolute_difference_in_changes_between_members_as_percent_of_their_mean_size": 5.9}}}, {"quantity": "the monoclinic phase's mean static permittivity", "methods_and_checks": ["DFT, for one domain at 0 K, from structures that the learned potential PET-MAD proposed. Each functional has its own relaxations. Against measurements, the static permittivity of stress-free cells in r²SCAN+rVV10 had errors of −31 to +145% (8 values) in HfO2 and its alloys and −11 to +27% (6 values) in ZrO2 and its alloys."], "members": [{"member": "n = 0 (Hf32O64)", "r²SCAN+rVV10": 17.3, "r²SCAN": 17.6, "PBEsol": 18.2, "LDA": 17.5, "HSE06": 17.0}, {"member": "n = 8 (Hf24Zr8O64)", "r²SCAN+rVV10": 17.9, "r²SCAN": 18.2, "PBEsol": 18.8, "LDA": 18.0, "HSE06": 17.5}, {"member": "n = 16 (Hf16Zr16O64)", "r²SCAN+rVV10": 18.5, "r²SCAN": 18.8, "PBEsol": 19.4, "LDA": 18.5, "HSE06": 18.1}, {"member": "n = 24 (Zr24Hf8O64)", "r²SCAN+rVV10": 19.1, "r²SCAN": 19.4, "PBEsol": 20.0, "LDA": 19.0, "HSE06": 18.6}], "agreement": {"margin": 0.2, "all methods": {"on_each_member's_sign": {"agree": 4, "disagree": 0}, "on_each_pair's_order": {"agree": 6, "disagree": 0}}, "r²SCAN against r²SCAN+rVV10": {"on_each_member's_sign": {"agree": 4, "disagree": 0}, "on_each_pair's_order": {"agree": 6, "disagree": 0}, "mean_difference": 0.3, "mean_absolute_difference_as_percent_of_the_mean_size": 1.6, "mean_absolute_difference_in_changes_between_members_as_percent_of_their_mean_size": 0.0}, "PBEsol against r²SCAN+rVV10": {"on_each_member's_sign": {"agree": 4, "disagree": 0}, "on_each_pair's_order": {"agree": 6, "disagree": 0}, "mean_difference": 0.9, "mean_absolute_difference_as_percent_of_the_mean_size": 4.9, "mean_absolute_difference_in_changes_between_members_as_percent_of_their_mean_size": 0.0}, "LDA against r²SCAN+rVV10": {"on_each_member's_sign": {"agree": 4, "disagree": 0}, "on_each_pair's_order": {"agree": 6, "disagree": 0}, "mean_difference": 0.05, "mean_absolute_difference_as_percent_of_the_mean_size": 0.5, "mean_absolute_difference_in_changes_between_members_as_percent_of_their_mean_size": 16.7}, "HSE06 against r²SCAN+rVV10": {"on_each_member's_sign": {"agree": 4, "disagree": 0}, "on_each_pair's_order": {"agree": 6, "disagree": 0}, "mean_difference": -0.4, "mean_absolute_difference_as_percent_of_the_mean_size": 2.2, "mean_absolute_difference_in_changes_between_members_as_percent_of_their_mean_size": 10.0}}}]}